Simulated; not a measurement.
{"film": "amorphous In–Ga oxide (In:Ga = 1:1)", "defect": "one added H", "method": "Plane-wave PAW DFT in VASP 6.6.1, with the potentials In_d, Ga_d_GW, Zn, O and H, at 450 eV, in a periodic amorphous cell of about 72 metal atoms, made self-consistent at the one k-point (¼, ¼, ¼). Each run begins with a rough one in PBEsol, which in a charged cell gives a BRMIX warning, as it starts from neutral atoms. Every run is a single point at a structure that r²SCAN relaxed in our DFT code, in a cell that a learned potential had quenched. A defect's structure is a minimum from a search about one site. It needn't be the lowest there, nor its charge the stable one. The cell has one defect for about 100 O, and a uniform background cancels any charge. Its O are matched to the perfect film's by the least movement, which also names any vacant site, and a distance from the defect is from the nearest of that site and its H. r²SCAN and LAK are meta-GGAs, and HSE06 is a screened hybrid. A quadrupole coupling, as NMR sees it, is C_Q = eQV_zz/h, where V_zz is the largest principal value in size of the electric field gradient at the nucleus, with the atoms at rest and no spin. η is that tensor's asymmetry, from 0 to 1, and near 1 the sign of C_Q means little. Q is 2.85783 for ²H, −25.58 for ¹⁷O, 772 for ¹¹⁵In, 107 for ⁷¹Ga and 122 for ⁶⁷Zn, in mb (Pyykkö, Mol. Phys. 116, 1328, 2018), the last good to 8%. The cores are frozen, so their polarisation is left out. The atoms described are any H, any hydroxyl's O, the nearest metal to any H on metal and, where electrons are trapped, the nearby metal or pair of metals whose spheres gain most s electrons in r²SCAN. Beside an H, those must also match the metals that hold the electrons in our DFT code. If that leaves no O or no metal, the most changed one is added, which is that within 4 Å whose 1s level the defect moves most, up or down. In, Ga and Zn count as bonded to O within 2.65, 2.35 and 2.5 Å, and to H within 2.45, 2.2 and 2.25, and H to O within 1.3.", "film's_making": "The film is modelled by 8 cubic, periodic and stoichiometric cells of 180 atoms, with no surface and no hydrogen of their own. A learned potential cooled each from a melt, at 10 K/ps from 1,900 to 700 K, at no pressure. r²SCAN relaxed the cells to zero pressure, though a cube keeps a shear stress of about 1 GPa, and aged them: it put a vacancy (neutral, and +2) or a proton at each O, or a hydride beside each metal atom, relaxed, undid that and relaxed again, and kept any form that was over 0.04 eV lower with no O–O or metal–metal bond. A wider search can still find lower ones. A sputtered or ALD film isn't made so, and its structure may differ.", "known_errors": "Against PySCF's r²SCAN with all electrons in 11 small molecules, the gradients at In, Ga and Zn were on average 10 to 12% too small with the usual potentials, and 2 to 4% with semicore ones, which free the next s and p shells. With either they were about 4% too small at O, and 3% too large at H. In four cells of amorphous InGaZnO₄, semicore potentials raised In's by 10%, Ga's by 9% and Zn's by 4%. No value here is corrected for that. In five defects' cells with the usual potentials, a cutoff of 600 eV or four k-points moved an element's in r²SCAN by under 1% on average. No larger cell was tried, and no second code has repeated a film.", "lab_check": "Against seven measured couplings of Zn, Ga and O in crystalline oxides and hydroxides, r²SCAN's median miss was 20%, which misses our bar of 15%, LAK's 20% and HSE06's 18%. r²SCAN's were 20 to 26% too small at three Ga, 43% at the one Zn, and up to 17% too large at three O. With semicore potentials, which we tried afterwards, its median miss was 18%. We found none at In or H, or in a film.", "series": "Quadrupole couplings: added H atoms in amorphous In–Ga oxide (In:Ga = 1:1)", "cell": {"name": "cell 8, site 169", "atoms_with_no_defect": "In36 Ga36 O108", "side_Å": 13.16, "film's_density_g/cm³": 6.02}, "charge": "+1", "hydrogen_is": "a hydroxyl", "atoms_within_4_Å_of_the_defect_or_described_below,_by_their_numbers_in_this_cell,_xyz_in_Å": "H 180: 0.00 0.00 0.00; O 169: 1.02 -0.36 0.26; O 155: -1.11 0.44 -0.38; Ga 54: 0.89 -1.37 1.79; Ga 39: -0.53 1.97 -1.39; O 125: 1.19 1.36 -1.78; In 33: -2.13 0.11 1.40; In 17: 1.82 -0.79 -1.70; O 149: -0.36 -0.29 2.58; In 6: 2.04 1.65 0.41; In 3: -1.69 -1.06 -1.88; O 87: 0.26 2.95 0.14; O 176: -2.52 -1.79 0.39; O 175: 0.10 -1.94 -2.54; O 164: -1.50 0.89 -2.85; O 150: 1.30 2.00 2.48; O 82: 0.14 -3.02 1.66; O 111: 3.44 0.13 -0.39; O 126: 2.12 -2.77 -1.05; O 78: 2.57 -1.08 2.49; Ga 37: 0.29 1.01 3.75", "nuclei": [{"nucleus": "²H of atom 180", "is": "a hydroxyl's H", "neighbours_(and_how_many_O_each_metal_has)": "nearest O at 1.110 and 1.260 Å; its O has Ga at 1.83 Å (4 O), In at 2.16 Å (6 O), In at 2.26 Å (7 O)", "C_Q_MHz": {"r²SCAN": 0.055, "LAK": 0.047, "HSE06": 0.053}, "η": {"r²SCAN": 0.22, "LAK": 0.28, "HSE06": 0.22}}, {"nucleus": "¹⁷O of atom 169", "is": "a hydroxyl's O", "neighbours_(and_how_many_O_each_metal_has)": "Ga at 1.83 Å (4 O), In at 2.16 Å (6 O), In at 2.26 Å (7 O); H at 1.110 Å", "from_the_defect_Å": 1.11, "in_the_perfect_film": "Ga at 1.82 Å (4 O), Ga at 2.01 Å (5 O), In at 2.16 Å (6 O), In at 2.20 Å (7 O)", "moved_from_there_Å": 0.54, "in_the_perfect_film_in_r²SCAN": {"C_Q_MHz": -2.11, "η": 0.88}, "C_Q_MHz": {"r²SCAN": -1.91, "LAK": -1.92, "HSE06": -1.94}, "η": {"r²SCAN": 0.61, "LAK": 0.68, "HSE06": 0.58}}, {"nucleus": "⁷¹Ga of atom 54", "is": "the most changed metal within 4 Å", "neighbours": "O at 1.81, 1.83, 1.83 and 1.84 Å; nearest metal Ga at 3.10 Å", "from_the_defect_Å": 2.43, "in_the_perfect_film": "O at 1.81, 1.81, 1.82 and 1.86 Å; nearest metal Ga at 2.82 Å", "moved_from_there_Å": 0.09, "in_the_perfect_film_in_r²SCAN": {"C_Q_MHz": 16.4, "η": 0.63}, "C_Q_MHz": {"r²SCAN": -12.4, "LAK": -12.4, "HSE06": -12.8}, "η": {"r²SCAN": 0.98, "LAK": 0.98, "HSE06": 0.99}}], "other_atoms_within_4_Å": {"columns": "the atom (and its neighbours), its distance from the defect in Å, C_Q in MHz in the perfect film in r²SCAN, the same here in r²SCAN, LAK and HSE06, and η here in r²SCAN", "rows": ["O 155 (In2Ga) 1.26 4.81 1.97 1.65 2.17 0.28", "Ga 39 (5 O) 2.47 -19.8 -22.0 -22.2 -22.9 0.53", "O 125 (In3Ga) 2.54 2.02 -2.44 -2.35 -2.50 0.90", "In 33 (5 O) 2.55 374 314 312 328 0.58", "In 17 (6 O) 2.61 240 -254 -252 -267 0.95", "O 149 (InGa2) 2.62 5.95 6.10 5.82 6.24 0.14", "In 6 (7 O) 2.66 -158 -96 -96 -103 0.95", "In 3 (6 O) 2.74 286 -268 -267 -282 0.85", "O 87 (In2Ga2) 2.97 -2.44 -2.41 -2.32 -2.45 0.63", "O 176 (In3Ga) 3.12 -3.62 -3.18 -2.92 -3.37 0.64", "O 175 (In3Ga) 3.20 -3.11 -3.28 -3.12 -3.38 0.28", "O 164 (InGa3) 3.34 1.61 1.68 1.49 1.87 0.47", "O 150 (In3Ga) 3.44 2.32 1.91 1.77 2.02 0.46", "O 82 (InGa2) 3.45 5.83 5.89 5.51 6.09 0.19", "O 111 (In3Ga) 3.46 -2.75 3.13 2.95 3.26 0.38", "O 126 (In2Ga) 3.64 3.91 3.75 3.40 3.98 0.90", "O 78 (InGa2) 3.74 4.20 5.52 5.19 5.73 0.44", "Ga 37 (5 O) 3.89 -15.0 -13.7 -13.8 -14.2 0.65"]}, "run_times": ["r²SCAN ground state, with core levels and field gradients, in VASP, 2 runs (180 to 181 atoms): 702 to 704 s each on 16 vCPUs (AMD EPYC).", "LAK ground state, with core levels and field gradients, in VASP (181 atoms): 718 s on 16 vCPUs (Intel Xeon).", "HSE06 ground state, with core levels and field gradients, in VASP (181 atoms): 3,652 s on 16 vCPUs (Intel Xeon)."]}